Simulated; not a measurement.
{"formula": "Ca3PuHf2N6", "space_group": "C2/m", "property": "effective masses", "method": {"name": "r²SCAN without spin–orbit coupling or phonons, as the bare bands' conductivity masses, averaged over each edge's carriers at 300 K", "program": "The DFT code and BoltzTraP2 26.3.1", "known_error": "We have no test on magnets or on f bands, whose masses depend strongly on the functional."}, "notes": ["A carrier's mass is the harmonic mean over directions.", "The distance to the next band is the least at one k-point, among the states within 0.1 eV of the edge.", "A density-of-states mass is that of one band with both spins which would hold as many carriers.", "The moments are held in their order, which a real crystal may have lost at 300 K. Another order, even of nearly the same energy, can halve or double a heavy mass.", "In reality an actinide's 5f bands are much changed by spin–orbit coupling and by correlation, which are left out, so the figures for any edge that is made of them are only a rough guide.", "Coordinates of k are in the reciprocal axes of the conventional cell.", "The remaining notes are on the crystal's structure and ground state.", "A partly filled 5f shell has several states in r²SCAN, and a calculation can end in one that is up to 0.1 eV per atom above the lowest, with another gap and another ranking of the magnetic orders.", "r²SCAN puts the filled 5f levels of plutonium too high and the empty ones too low, so the real gap may be much wider than r²SCAN's.", "The ground state's two gaps alone don't show whether spin–orbit coupling has inverted the bands.", "With spin–orbit coupling a gap in r²SCAN is usually too narrow, unless the bands are inverted, so it needn't be nearer the real one than the gap without.", "r²SCAN can choose the wrong magnetic order, or give one to a crystal that really has none."], "caution": "Some of these results are doubtful; see the notes after them.", "structure": {"cell": {"a": 14.832, "b": 3.345, "c": 6.832, "beta": 104.49}, "sites": [["Ca", "2a", 0, 0, 0], ["Ca", "4i", 0.3304, 0, 0.6684], ["Pu", "2c", 0, 0, 0.5], ["Hf", "4i", 0.3306, 0, 0.1613], ["N", "4i", 0.1636, 0, 0.614], ["N", "4i", 0.176, 0, 0.066], ["N", "4i", 0.4872, 0, 0.2581]], "relaxed_in": "r²SCAN", "starting_structure": "a calculated one from the Alexandria database"}, "values": {"electron_mass_mₑ": 0.34, "electron_masses_by_direction_mₑ": {"at 18° from the normal to the ab plane": 0.24, "along b": 0.34, "at 18° from a": 0.58}, "electron_density_of_states_mass_mₑ": 0.38, "effective_density_of_conduction_states_at_300_K_per_cm3": 5.9e+18, "conduction_bottom_at": "zone-boundary point k = (1, 0, 0)", "distance_to_the_next_conduction_band_of_its_spin_eV": 0.34, "distance_to_the_conduction_bottom_of_the_other_spin_eV": 0.12, "hole_mass_mₑ": 0.49, "hole_masses_by_direction_mₑ": {"at 26° from [101]": 0.24, "along b": 0.63, "at 15° from [10−1]": 2.8}, "hole_density_of_states_mass_mₑ": 1.0, "effective_density_of_valence_states_at_300_K_per_cm3": 2.6e+19, "valence_top_at": "zone-boundary point k = (0.5, 0.5, 0)", "distance_to_the_next_valence_band_of_its_spin_eV": 0.31, "distance_to_the_valence_top_of_the_other_spin_eV": 0.95}, "ground_state": {"method": "r²SCAN", "program": "dft", "energy_above_hull_meV_per_atom": 13, "magnetic_order": "ferromagnetic", "kind_of_order_is_decided_in_this_method": false}, "notes_on_the_results": {"notes": ["The gap of these bands, 0.33 eV, is well under HSE06's, 1.40, so a light band's mass is probably too light.", "The remaining notes are on the crystal's structure and ground state.", "The ground state's moments on plutonium are the spins alone, without the orbital moments that spin–orbit coupling brings. The real moments on plutonium, and their order, may be quite different, or they may vanish.", "The magnetic order is undecided, since the lowest states are too close to rank with confidence.", "The gap depends on the order: in r²SCAN and on the same k-points, another state, with opposed spins and no net moment, has a gap that is 0.16 eV wider."]}, "run_times": {"this_property": ["r²SCAN single point with band energies, 5 runs (12 atoms, 288 k-points, spin-polarised): from 67 s (bands at 86 k-points) to 1.9 min (bands at 320 k-points) on 16 vCPUs (Intel Xeon), summing to 7.6 min.", "BoltzTraP2, band interpolation and Boltzmann transport (12 atoms, 6 bands, 601 irreducible k-points): 6 s on 4 vCPUs (Intel Xeon).", "Together these used 2.0 vCPU-hours."]}}